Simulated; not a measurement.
{"formula": "ThFe2SiC", "space_group": "Cmcm", "property": "plasma frequency and Fermi velocity", "method": {"name": "r²SCAN", "program": "The DFT code and BoltzTraP2 26.3.1", "known_error": "In our tests on 28 metals, its plasma frequencies missed the measured ones by 13% in the median and were mostly too high, most of all in the magnets Fe and FeSn, at 1.7 and 2.6 times the measured."}, "notes": ["BoltzTraP2 interpolated the bands from 2178 irreducible k-points. The sums over the Fermi surface are at 300 K, without spin–orbit coupling. The plasma frequency is Drude's, unscreened. All electrons are taken to have one mean free path λ, which isn't calculated. Correlations that make electrons heavier are left out.", "These are the figures of the magnetic order that is given, and can change much with that order.", "The remaining notes are on the crystal's structure and ground state.", "r²SCAN can give a metal moments that are too large, or that the real one lacks, and can choose the wrong order."], "caution": "Some of these results are doubtful; see the notes after them.", "structure": {"cell": {"a": 3.766, "b": 10.986, "c": 7.194}, "sites": [["Th", "4c", 0, 0.4533, 0.25], ["Fe", "8f", 0, 0.1679, 0.0557], ["Si", "4c", 0, 0.7306, 0.25], ["C", "4a", 0, 0, 0]], "relaxed_in": "r²SCAN", "starting_structure": "a calculated one from the Materials Project"}, "values": {"plasma_frequency_eV": 1.06, "rms_fermi_velocity_1e5_m_per_s": 2.3, "resistivity_times_mean_free_path_1e-16_ohm_m2": 108, "lowest_plasma_frequency_eV": 0.87, "highest_plasma_frequency_eV": 1.24, "resistivity_times_mean_free_path_along_best_axis_1e-16_ohm_m2": 84.5, "resistivity_times_mean_free_path_along_worst_axis_1e-16_ohm_m2": 142}, "ground_state": {"method": "r²SCAN", "program": "dft", "energy_above_hull_meV_per_atom": 0, "magnetic_order": "antiferromagnetic"}, "notes_on_the_results": {"notes": ["The plasma frequency is 1.24 eV along a, 1.05 along c and 0.87 along b, with a root mean square of 1.06. On their own k-mesh, these sums have 0.12 states per eV and atom at the Fermi level.", "The resistivity times λ is 84.5 × 10⁻¹⁶ Ω m² along a, 111 along c and 142 along b, with a harmonic mean of 108.", "In this method it has few carriers, whose number rests on a slight overlap of the bands, so these figures are only rough."]}, "run_times": {"this_property": ["r²SCAN single point with band energies, 15 runs (20 atoms, 300 k-points, spin-polarised): from 47 s (bands at 60 k-points) to 1.9 min (bands at 363 k-points) on 16 vCPUs (AMD EPYC), summing to 20 min.", "BoltzTraP2, band interpolation and Boltzmann transport, 5 runs (20 atoms): from 4 s (12 bands, 60 irreducible k-points) to 40 s (16 bands, 2,178 irreducible k-points) on 4 vCPUs (AMD EPYC), summing to 61 s.", "Together these used 5.4 vCPU-hours."]}}